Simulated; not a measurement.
{"formula": "CsNaMnCl4", "space_group": "P2_1/m", "property": "magnetic ground state among collinear orders", "method": {"name": "r²SCAN+U+rVV10 (U = 1.7 eV on Mn)", "program": "dft", "known_error": "On oxides and halides with a U in our tests, it told rightly whether a magnet has a net moment or is an antiferromagnet in 158 of 184, missed measured ordered moments by 0.3 μB on average, and gave an order to 10 of 11 that really have none. Its competing phases and elements may have used any of our builds. Put on one zero, their energies agreed within 0.13 meV per atom in nine of ten, but about one magnetic run in fifty ended in another state."}, "notes": ["The moments are spins alone, and a site's is that within a sphere whose radius is about 0.4 of its atom's shortest bond.", "A label such as Cl1 counts that element's sites, in the structure's order.", "In our tests on five chlorides and bromides, the gap in r²SCAN with a U was up to 1.5 eV too narrow."], "caution": "Some of these results are doubtful; see the notes after them.", "structure": {"cell": {"a": 6.64, "b": 7.047, "c": 9.236, "beta": 108.45}, "sites": [["Cs", "2e", 0.2557, 0.25, 0.4431], ["Na", "2e", 0.3046, 0.25, 0.9624], ["Mn", "2e", 0.7269, 0.25, 0.8313], ["Cl", "2e", 0.8814, 0.25, 0.6347], ["Cl", "2e", 0.974, 0.25, 0.0748], ["Cl", "4f", 0.4777, -0.0022, 0.7933]], "relaxed_in": "r²SCAN+U+rVV10 (U = 1.7 eV on Mn)", "starting_structure": "a calculated one from the Alexandria database"}, "values": {"magnetic_order": "antiferromagnetic", "kind_of_order_is_decided_in_this_method": true, "net_moment_μB_per_formula_unit": 0.0, "site_moments_μB": {"Mn": [4.29, -4.29], "Cl1": [0.04, -0.04], "Cl2": [0.03, -0.03], "Cl3": [0.04, -0.04]}, "list_of_orders": [{"order": "spins opposed in all of the Mn–Mn pairs at 5.30 Å, none at 6.10 Å, all at 6.64 Å and all at 6.88 Å", "energy_meV_per_magnetic_atom": -1.1}, {"order": "the ground state's order (spins opposed in all of the Mn–Mn pairs at 5.30 Å, all at 6.10 Å, none at 6.64 Å and all at 6.88 Å)", "energy_meV_per_magnetic_atom": -1.1}, {"order": "spins opposed in all of the Mn–Mn pairs at 5.30 Å, none at 6.10 Å, all at 6.64 Å and none at 6.88 Å", "energy_meV_per_magnetic_atom": -1.0}, {"order": "spins opposed in all of the Mn–Mn pairs at 5.30 Å, all at 6.10 Å, none at 6.64 Å and none at 6.88 Å", "energy_meV_per_magnetic_atom": -0.9}, {"order": "parallel spins", "energy_meV_per_magnetic_atom": 0}]}, "ground_state": {"method": "r²SCAN+U+rVV10", "program": "dft", "energy_above_hull_meV_per_atom": 90}, "notes_on_the_results": {"notes": ["By their coarse meshes of k-points, the list's energies can be several meV off.", "Spins are opposed in all of the Mn–Mn pairs at 5.30 Å and in all at 6.10 Å. The spins form alternating (010) layers, 3.5 Å apart.", "This is the lowest state found from ten collinear starts. The list's distances and energies, per Mn, are from rougher runs with fewer k-points, on the structure relaxed from parallel spins. With the full k-points, and relaxed only where that promised a gain, this state lies 1.1 meV per Mn below parallel spins. Relaxing this order promised next to no gain, so its structure is the one to which the parallel start relaxed. The list leaves out further states, from −0.9 up."]}}